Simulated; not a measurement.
{"formula": "MgIrAsO6", "space_group": "P-31c", "property": "relaxed structure and formation energy", "method": {"name": "r²SCAN", "program": "Our DFT code, and our DFT code for spin–orbit coupling, in r²SCAN's locally collinear form", "known_error": "On oxides and halides in our tests, it missed measured formation enthalpies by 0.07 eV per atom and volumes by 1% on average. Its competing phases and elements may have used any of our builds. Put on one zero, their energies agreed within 0.13 meV per atom in nine of ten, but about one magnetic run in fifty ended in another state."}, "notes": ["A learned potential took the relaxation's first steps, and DFT finished it. No distortion of lower symmetry was looked for, except any that an order of spins or orbitals brings, so the crystal may be unstable against one.", "The hull is built from a list of measured and predicted phases of these elements, in the same method. Most of those were relaxed by a learned potential and then loosely by DFT, which in a few left the potential's cell as it was.", "In our tests the cohesive energies of 22 transition metals missed by 0.4 eV per atom on average, and a compound carries its elements' errors in proportion.", "Our list of phases has no other structure of this formula, so none was compared.", "Without a U, r²SCAN can turn an insulating oxide or halide with moments into a metal.", "The magnetic orders were compared without spin–orbit coupling, which is strong on Ir, and can change which is lowest.", "r²SCAN can give a metal moments that are too large, or that the real one lacks, and can choose the wrong order."], "caution": "Some of these results are doubtful; see the notes after them.", "values": {"formation_energy_eV_per_atom": -1.5, "energy_above_hull_meV_per_atom": 69, "cohesive_energy_eV_per_atom": 4.69, "band_gap_eV": 0.0, "states_at_fermi_level_per_eV_per_atom": 0.12, "unenhanced_sommerfeld_coefficient_mJ_per_K2_per_mol_of_atoms": 0.27, "density_g_per_cm3": 6.79, "volume_Å3_per_atom": 10.53, "magnetic_order": "antiferromagnetic", "kind_of_order_is_decided_in_this_method": true, "net_moment_μB_per_formula_unit": 0.0, "formation_energy_with_spin_orbit_eV_per_atom": -1.512, "band_gap_with_spin_orbit_eV": 0.0, "states_at_fermi_level_with_spin_orbit_per_eV_per_atom": null, "dimensions_of_bonding": 3, "is_polar": false, "nearest_neighbours_Å": {"As–O": 1.84, "Ir–O": 1.96, "Mg–O": 2.13}, "neighbours": {"Mg": "6 O at 2.13 Å [MgO₆ octahedron]", "Ir": "6 O at 1.96 Å [IrO₆ octahedron, angles 79 to 96°]", "As": "6 O at 1.84 Å [AsO₆ octahedron, angles 85 to 93°]", "O": "1 As at 1.84 Å, 1 Ir at 1.96 Å and 1 Mg at 2.13 Å"}, "shortest_distances_of_other_pairs_Å": {"Mg–Ir": 3.62}, "lowest_mixture_of_other_formulas": [{"formula": "Mg2As2O7", "space_group": "C2/m", "share_of_atoms": 0.611, "formation_energy_eV_per_atom": -2.047, "structure_is_from": "the Materials Project"}, {"formula": "IrO2", "space_group": "P4_2/mnm", "share_of_atoms": 0.333, "formation_energy_eV_per_atom": -0.949, "structure_is_from": "the Materials Project"}, {"formula": "O2", "space_group": "C2/m", "share_of_atoms": 0.056, "formation_energy_eV_per_atom": -0.028, "structure_is_from": "the Materials Project"}], "energy_above_that_mixture_meV_per_atom": 69}, "structure": {"cell": {"a": 4.971, "c": 8.856}, "sites": [["Mg", "2b", 0, 0, 0], ["Ir", "2c", "1/3", "2/3", 0.25], ["As", "2d", "2/3", "1/3", 0.25], ["O", "12i", 0.0172, 0.3614, 0.6364]], "relaxed_in": "r²SCAN", "before_relaxation": {"source": "a calculated one from the Alexandria database", "space_group": "P-31c", "cell": {"a": 5.043, "c": 8.994}, "sites": [["Mg", "2b", 0, 0, 0], ["Ir", "2c", "1/3", "2/3", 0.25], ["As", "2d", "2/3", "1/3", 0.25], ["O", "12i", 0.0149, 0.3602, 0.6362]]}}, "notes_on_the_results": {"notes": ["The values with spin–orbit coupling rest on a further run, with no atom moved and the spins started along c. All the others leave it out. In our tests on six compounds, our DFT code and VASP differed by 0.01 eV per atom on average in the coupling's effect on the formation energy. The states vary steeply with energy near the Fermi level, so their average can be far from the density at that level itself.", "The states at the Fermi level are averaged over about 0.1 eV. Its bands overlap so little that this average may be what gives it most of them, so they and the Sommerfeld coefficient are only rough.", "Through its 6 O, Mg shares corners with 6 Ir and 6 As. Through its 6 O, Ir shares edges with 3 As, and corners with 6 Mg. Through its 6 O, As shares edges with 3 Ir, and corners with 6 Mg.", "The formation energy is relative to hcp Mg, fcc Ir, black As (not its usual form) and O₂ molecules.", "It has no gap, as the valence and conduction bands overlap, by at least 0.03 eV.", "With spin–orbit coupling it has no gap, as the valence and conduction bands touch. Without it there is none, as they overlap by at least 0.03 eV.", "By the formula's charges, its Ir has four 5d electrons, and in an octahedron spin–orbit coupling usually leaves such an ion with no moment (J = 0). So the real crystal may well have no moments on Ir, and no order of them. In our tests K₂OsBr₆ and Ba₂YIrO₆ kept their moments even with the coupling, though both are really non-magnetic (Warzanowski et al., doi:10.1103/PhysRevB.108.125120, 2023; and Hammerath et al., arXiv:1707.06027, 2017).", "With spin–orbit coupling, Ir's spin density can point many ways within each atom, and r²SCAN has no unique form for that. The run with it takes the locally collinear form, which follows the spin's direction at each point. The gap and Ir's spin can depend strongly on that choice, and on the code. The projected form, which is our DFT code's default and takes only the spin along one axis, tends to give narrower gaps, and the multicollinear form wider ones. None is known to be the most accurate. We haven't tested this form's energies or densities of states against another code."]}, "run_times": {"relaxation_and_ground_state": ["The learned potential PET-MAD, first guess at the structure, which DFT may not use (18 atoms): 15 s on 4 vCPUs (AMD EPYC).", "Our DFT code, r²SCAN single point, 2 runs (18 atoms): 14 s (196 k-points, light settings) and 17 s (75 k-points, spin-polarised) on 4 vCPUs (AMD EPYC).", "Our DFT code, r²SCAN single point, 11 runs (spin-polarised): from 9 s (18 atoms, 196 k-points, light settings) to 53 s (36 atoms, 300 k-points) on 16 vCPUs (AMD EPYC), summing to 4.0 min.", "Our DFT code, r²SCAN relaxation, 3 runs (spin-polarised): from 19 s (18 atoms, 320 k-points, 6 steps) to 60 s (36 atoms, 108 k-points, 7 steps) on 16 vCPUs (AMD EPYC), summing to 2.2 min.", "Our DFT code, r²SCAN single point with band energies, 3 runs (18 atoms, 320 k-points, spin-polarised): from 26 s (bands at 72 k-points) to 79 s (bands at 477 k-points) on 16 vCPUs (AMD EPYC), summing to 2.2 min.", "Our DFT code, r²SCAN single point with band energies (18 atoms, 144 k-points, bands at 12 k-points, with the density of states on a finer mesh, spin-polarised): 2.1 min on 4 vCPUs (Intel Xeon).", "Our DFT code, r²SCAN+SOC single point with band energies (18 atoms, 144 k-points, bands at 12 k-points, with a search for the band edges over many further k-points, with the density of states on a finer mesh): 31 min on 4 vCPUs (Intel Xeon).", "Together these used 4.5 vCPU-hours."]}}